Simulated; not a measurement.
{"formula": "Ca2Zn5Al3", "space_group": "P-4m2", "property": "optical response and colour of a metal", "method": {"name": "r²SCAN", "program": "dft", "known_error": "In our tests on 21 metals, its reflectance near 633 nm missed the measured one by 4 percentage points in the median, but by 19 to 28 in copper, TiN and AuAl₂, and in an earlier test by 38 in VN."}, "notes": ["The spectrum is that of independent particles, without local fields or spin–orbit coupling. The free electrons' damping isn't calculated, but taken as 0.1 eV. The transitions between bands are smeared by 0.1 eV, and their lifetimes, which would smooth peaks and dips, are left out.", "A reflectance is a flat surface's at normal incidence, and the colour is that of its mirror reflection in daylight. They and ε are means over polarisations. The film is free-standing and has that mean ε, and the sunlight is AM1.5G. The sphere is far smaller than the wavelength, and a value for a range is a mean over photon energy. The dip is the lowest clear local minimum from 390 to 750 nm, and its place is only rough.", "The lowest plasmon is taken as the first energy at which ε₁ rises through zero with an ε₂ under 2, or under 5 if that zero is sharp. The strongest peak of energy loss can lie far higher. Over 8 eV ε₁ often grazes zero, so the plasmon can be many eV wide, and another zero could have counted. Its energy hasn't been tested against measurement."], "values": {"unscreened_plasma_energy_of_free_electrons_eV": 6.03, "least_unscreened_plasma_energy_over_polarisations_eV": 5.64, "polarisation_of_plasmon_and_onset": "none, as they are those of the mean ε", "lowest_plasmon_eV": 12.6, "interband_onset_eV": null, "reflectance_percent": {"450 nm": 62, "550 nm": 57, "633 nm": 58, "650 nm": 60}, "permittivity_at_633_nm": {"ε1": -4.9, "ε2": 20}, "dip_in_reflectance": {"wavelength_nm": 530, "reflectance_percent": 56}, "interband_ε2": {"0.5 eV": 59, "0.75 eV": 35, "1 eV": 28, "1.25 eV": 12, "1.5 eV": 14, "2 eV": 19, "3 eV": 14, "5 eV": 4.4}, "plasmonic_quality_−ε1/ε2_at_633_nm": 0.24, "colour_CIELAB": {"L*": 80, "a*": 2, "b*": -4, "C*": 4}, "sunlight_absorbed_by_an_opaque_piece_percent": 32, "daylight_through_a_10_nm_film_percent": 23, "width_of_hyperbolic_range_eV": 0.0, "absorption_of_a_small_sphere_in_water_um2_per_um3": {"400 to 700 nm": 15, "700 to 1350 nm": 5.6}, "mean_interband_ε2_from_800_to_2500_nm": 27}, "structure": {"cell": {"a": 4.223, "c": 10.811}, "sites": [["Ca", "2g", 0, 0.5, 0.2403], ["Zn", "1a", 0, 0, 0], ["Zn", "1b", 0.5, 0.5, 0], ["Zn", "1c", 0.5, 0.5, 0.5], ["Zn", "2g", 0, 0.5, 0.8735], ["Al", "1d", 0, 0, 0.5], ["Al", "2g", 0, 0.5, 0.6436]], "relaxed_in": "r²SCAN", "starting_structure": "a calculated one from the Alexandria database"}, "ground_state": {"method": "r²SCAN", "program": "dft", "energy_above_hull_meV_per_atom": 76, "magnetic_order": "none"}, "notes_on_the_results": {"notes": ["The free electrons' plasma energy is 6.03 eV (6.2 across c and 5.6 along c). With the transitions between bands, the lowest plasmon lies at 12.60 eV, where the mean ε₁ rises through zero and ε₂, with the free electrons' part, is 0.39.", "Up to 8 eV, the mean ε₂ of the transitions between bands has a local peak of 20 at 1.9 eV. It is already over 1 at 0.3 eV, the lowest energy that is looked at, so no onset is given. A clear window, in which it stays under 1 just above the plasmon, is looked for only where the plasmon lies under 5 eV.", "At 633 nm, by axis, ε is −5.5 + 26i across c and −3.6 + 8.9i along c. Depending on the polarisation, it reflects 62% across c and 51% along c, a contrast of 11 points.", "The absorption of a small sphere of it in water has no strong, clear peak between 0.5 and 5 eV, but rises to 111 μm² per μm³ by 5 eV. The sphere's plasmon needs ε₁ near −3.5 and a small ε₂.", "From 2.09 eV to 2.61 eV, ε₁ is negative for one polarisation and positive for another, and that is the widest of several such stretches. But to count as hyperbolic it has to be larger in size than ε₂ in both, and no such range is 0.05 eV wide. Within that stretch it comes nearest at 2.40 eV, where ε is −7.9 + 18i across c and 4.2 + 17i along c."]}, "run_times": {"this_property": ["r²SCAN single point with independent-particle optics (10 atoms, 300 k-points, 75-point k-mesh for the optics, 113 bands, k·p interpolation between the k-points): 65 s on 4 vCPUs (Intel Xeon)."]}}